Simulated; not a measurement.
{"formula": "Bi2OF4", "space_group": "C2/c", "property": "orbital make-up of the electronic states", "method": {"name": "r²SCAN, with Löwdin's projections of the states", "program": "our DFT code", "known_error": "In our tests on 61 crystals, our DFT code and VASP agreed within 0.05 eV on a centre and 1 point on a share nine times in ten, but another choice of orbitals often changes a share by 10 to 60% of itself, and typically moves a centre by 0.1 eV, or by 0.3 for an early metal's d and 0.7 for a metal's p."}, "notes": ["Our DFT code projects the states on free atoms' orbitals, made orthogonal by Löwdin's method, and our own script averages over energy, so counts and shares are approximate.", "A shell's centre is the mean energy of the middle 80% of its filled states, over all its element's atoms, and its marks are the means around their 10% and 90% points. Its count includes its share of the bonds, so a formally empty shell has one too.", "What a shell has below the lowest energy that is counted, as in the 2s bands of N, O and F, is left out, so its count can be short.", "Energies are from the valence-band top, and states are counted down to −12 eV, or −17 for Bi 6s. A shell may have gaps between its marks, so its centre is a mean and needn't be a level. Weight in a distant band can pull a mark far out, and the centre too.", "The shares of the highest filled and the lowest empty state are means over any states that are degenerate with them. Those within 0.3 eV can differ, since a flatter band nearby can outweigh that state.", "The rest of the states lies in shells that aren't named, such as most elements' outer s, or in no orbital, as between the atoms.", "These states are calculated without spin–orbit coupling, which would split Bi 6p.", "The remaining notes are on the crystal's structure and ground state.", "With spin–orbit coupling a gap in r²SCAN is usually too narrow, so it needn't be nearer the real one than the gap without."], "caution": "The crystal's structure or ground state is in some doubt; see the notes after the results.", "structure": {"cell": {"a": 13.236, "b": 5.98, "c": 5.488, "beta": 115.07}, "sites": [["Bi", "8f", 0.1086, 0.2186, 0.1437], ["O", "4e", 0, 0.9817, 0.25], ["F", "8f", 0.0765, 0.3597, 0.5109], ["F", "8f", 0.2246, -0.013, 1.0075]], "relaxed_in": "r²SCAN", "starting_structure": "a calculated one from the Materials Project"}, "values": {"filled_shells": {"Bi 6s": {"electrons_per_atom": 1.8, "centre_eV": -7.37, "lower_mark_eV": -9.3, "upper_mark_eV": -0.5}, "Bi 6p": {"electrons_per_atom": 1.1, "centre_eV": -3.54, "lower_mark_eV": -4.7, "upper_mark_eV": -0.8}, "O 2p": {"electrons_per_atom": 5.0, "centre_eV": -1.8, "lower_mark_eV": -5.6, "upper_mark_eV": -0.3}, "F 2p": {"electrons_per_atom": 5.6, "centre_eV": -2.83, "lower_mark_eV": -4.6, "upper_mark_eV": -1.4}}, "shares_within_0.3_eV_of_the_valence_band_top_percent": {"O 2p": 42, "F 2p": 30, "Bi 6s": 18, "Bi 6p": 7, "the rest": 1}, "shares_within_0.3_eV_of_the_conduction_band_bottom_percent": {"Bi 6p": 75, "F 2p": 9, "Bi 6s": 2, "O 2p": 2, "the rest": 12}, "shares_of_the_highest_filled_state_percent": {"O 2p": 47, "F 2p": 31, "Bi 6s": 15, "Bi 6p": 6, "the rest": 1}, "shares_of_the_lowest_empty_state_percent": {"Bi 6p": 75, "F 2p": 9, "Bi 6s": 2, "the rest": 14}}, "ground_state": {"method": "r²SCAN", "program": "our DFT code", "energy_above_hull_meV_per_atom": 0, "magnetic_order": "none"}, "notes_on_the_results": {"notes": ["The remaining notes are on the crystal's structure and ground state.", "The crystal's relaxation moved far from the starting structure.", "Without spin–orbit coupling, a wide gap in r²SCAN of an oxide of Bi is typically within about 10% of the measured edge of absorption."]}, "run_times": {"this_property": ["Our DFT code, r²SCAN single point with density of states (14 atoms, 5×5×5 k-mesh, 11×11×11 k-mesh for the density of states): 28 s on 16 vCPUs (AMD EPYC)."]}}